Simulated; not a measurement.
{"material": "amorphous Si₀.₈Sn₀.₂O₁.₂₂N₀.₅₂ on GaN", "family": "amorphous insulators on GaN and silicon carbide", "design": {"channel": "GaN", "host": "Si", "guest": "Sn", "share": 0.2, "nitrogen": 0.3}, "what": "one periodic stack of amorphous Si₀.₈Sn₀.₂O₁.₂₂N₀.₅₂ and GaN(0001), with two interfaces", "formula": "Ga120Sn9H18N146O60Si36", "method": "Quenched from the melt with the learned potential PET-MAD, and partly relaxed in r²SCAN with the channel's inner planes held. The barriers use this stack's line-up, HSE06 edges for the channel, and dielectric-dependent PBE0 edges for the vibrating glass. The channel is two mirrored halves, whose backs are capped with hydrogen and face each other across a gap.", "check_against_measurements": {"summary": "Barriers for holes were compared with 18 photoemission values from three groups, mostly of simple oxides on GaN. A change of insulator within one group's values was 0.63 eV off, against 1.03 eV for predicting no change, but among the metal oxides alone it was hardly better than predicting no change. Barriers for electrons failed the same check (1.6 eV off, no better than no change), and oxynitrides, the interface's own dipole and the other properties are unchecked.", "properties": {"barrier for holes": {"bar": "missed, with an error in a change of 0.63 eV, where 0.5 was allowed and predicting no change gives 1.03", "least_change_taken_as_resolved": "0.65 eV"}}, "failed": {"barrier for electrons": "an error in a change of 1.63 eV, against a bar of 0.50 and 1.60 for predicting no change"}}, "known_limit": "Against 12 measured cases on GaN and SiC, ten of this method's conduction edges were within about 0.8 eV, as often high as low. MgO's was about 3 eV too low, and that of an oxide of Al and Ti 1.5 eV too high. So a change in the barrier for electrons between insulators was no better than predicting none.", "caveats": ["By our own rule, a cell is partly crystallised if its cations' strongest Bragg peak is over half a perfect crystal's. Glassy ones have 0.15 to 0.4 of it, and some lie between.", "The hybrid's gaps of these glasses can miss those of real films by about 2 eV either way. Silica's is 9.9 eV against a measured 8.9 (Afanas'ev and Stesmans, 2000), and MgO's barriers on GaN are 2.3 eV for holes and 0.1 for electrons, against a measured 1.2 and 2.8 (Supardan and colleagues, 2019)."], "against_photoemission": "This very pair wasn't compared. In the check's SiO₂ on GaN, the barrier for holes is within 0.1 eV of the median of 2 series of measurements (whose values span 1.2 eV). Nitrogen moves the valence edge, and this design may miss by another amount.", "quench_ps": 13.8, "partly_crystallised": false, "strongest_bragg_peak_of_the_cations": 0.157, "barriers_ev": {"electrons": null, "holes": null}, "r2scan_gap_at_one_k_point_ev": 0.049, "largest_force_left_ev_angstrom": 0.06, "structure_from_learned_potential": {"lattice_angstrom": [[9.567, 5.524, 0.0], [-9.567, 5.524, 0.0], [0.0, 0.0, 46.77]], "sites_fractional": [["Ga", 0.0006, 0.5018, 0.5995], ["Ga", 0.1743, 0.8356, 0.5976], ["Ga", 0.0025, 0.0066, 0.6011], ["Ga", 0.1629, 0.332, 0.597], ["Ga", 0.3336, 0.6632, 0.5988], ["Ga", 0.3256, 0.1568, 0.5987], ["Ga", 0.4962, 0.4982, 0.6012], ["Ga", 0.6622, 0.8275, 0.6022], ["Ga", 0.5034, 0.004, 0.5984], ["Ga", 0.6695, 0.3328, 0.6019], ["Ga", 0.8343, 0.6708, 0.6019], ["Ga", 0.8311, 0.1703, 0.6004], ["N", 0.1704, 0.6672, 0.585], ["N", 0.3375, 0.9986, 0.5836], ["N", 0.1658, 0.1673, 0.5843], ["N", 0.3335, 0.4998, 0.5852], ["N", 0.4983, 0.832, 0.5869], ["N", 0.4979, 0.3295, 0.5887], ["N", 0.6625, 0.6627, 0.5867], ["N", 0.826, 0.9969, 0.5868], ["N", 0.6687, 0.1704, 0.585], ["N", 0.833, 0.5037, 0.587], ["N", 0.0048, 0.8375, 0.5874], ["N", 0.9979, 0.3361, 0.5845], ["Ga", 0.1671, 0.6663, 0.5439], ["Ga", 0.3341, 0.9998, 0.5432], ["Ga", 0.166, 0.166, 0.5437], ["Ga", 0.3338, 0.5001, 0.544], ["Ga", 0.5003, 0.8333, 0.5448], ["Ga", 0.5002, 0.3329, 0.5456], ["Ga", 0.6661, 0.6663, 0.5452], ["Ga", 0.8318, 0.9994, 0.5453], ["Ga", 0.6678, 0.1679, 0.5443], ["Ga", 0.8331, 0.5007, 0.5453], ["Ga", 0.0001, 0.834, 0.5452], ["Ga", 0.9991, 0.3336, 0.5439], ["N", 0.0, 0.5, 0.5307], ["N", 0.1667, 0.8333, 0.5307], ["N", 0.0, 0.0, 0.5307], ["N", 0.1667, 0.3333, 0.5307], ["N", 0.3333, 0.6667, 0.5307], ["N", 0.3333, 0.1667, 0.5307], ["N", 0.5, 0.5, 0.5307], ["N", 0.6667, 0.8333, 0.5307], ["N", 0.5, 0.0, 0.5307], ["N", 0.6667, 0.3333, 0.5307], ["N", 0.8333, 0.6667, 0.5307], ["N", 0.8333, 0.1667, 0.5307], ["Ga", 0.0, 0.5, 0.4888], ["Ga", 0.1667, 0.8333, 0.4888], ["Ga", 0.0, 0.0, 0.4888], ["Ga", 0.1667, 0.3333, 0.4888], ["Ga", 0.3333, 0.6667, 0.4888], ["Ga", 0.3333, 0.1667, 0.4888], ["Ga", 0.5, 0.5, 0.4888], ["Ga", 0.6667, 0.8333, 0.4888], ["Ga", 0.5, 0.0, 0.4888], ["Ga", 0.6667, 0.3333, 0.4888], ["Ga", 0.8333, 0.6667, 0.4888], ["Ga", 0.8333, 0.1667, 0.4888], ["N", 0.1667, 0.6667, 0.4752], ["N", 0.3333, 1.0, 0.4752], ["N", 0.1667, 0.1667, 0.4752], ["N", 0.3333, 0.5, 0.4752], ["N", 0.5, 0.8333, 0.4752], ["N", 0.5, 0.3333, 0.4752], ["N", 0.6667, 0.6667, 0.4752], ["N", 0.8333, 1.0, 0.4752], ["N", 0.6667, 0.1667, 0.4752], ["N", 0.8333, 0.5, 0.4752], ["N", 0.0, 0.8333, 0.4752], ["N", 1.0, 0.3333, 0.4752], ["Ga", 0.1667, 0.6667, 0.4333], ["Ga", 0.3333, 1.0, 0.4333], ["Ga", 0.1667, 0.1667, 0.4333], ["Ga", 0.3333, 0.5, 0.4333], ["Ga", 0.5, 0.8333, 0.4333], ["Ga", 0.5, 0.3333, 0.4333], ["Ga", 0.6667, 0.6667, 0.4333], ["Ga", 0.8333, 1.0, 0.4333], ["Ga", 0.6667, 0.1667, 0.4333], ["Ga", 0.8333, 0.5, 0.4333], ["Ga", 0.0, 0.8333, 0.4333], ["Ga", 1.0, 0.3333, 0.4333], ["N", 0.0, 0.5, 0.4196], ["N", 0.1667, 0.8333, 0.4196], ["N", 0.0, 0.0, 0.4196], ["N", 0.1667, 0.3333, 0.4196], ["N", 0.3333, 0.6667, 0.4196], ["N", 0.3333, 0.1667, 0.4196], ["N", 0.5, 0.5, 0.4196], ["N", 0.6667, 0.8333, 0.4196], ["N", 0.5, 0.0, 0.4196], ["N", 0.6667, 0.3333, 0.4196], ["N", 0.8333, 0.6667, 0.4196], ["N", 0.8333, 0.1667, 0.4196], ["Ga", 0.0, 0.5, 0.3778], ["Ga", 0.1667, 0.8333, 0.3778], ["Ga", 0.0, 0.0, 0.3778], ["Ga", 0.1667, 0.3333, 0.3778], ["Ga", 0.3333, 0.6667, 0.3778], ["Ga", 0.3333, 0.1667, 0.3778], ["Ga", 0.5, 0.5, 0.3778], ["Ga", 0.6667, 0.8333, 0.3778], ["Ga", 0.5, 0.0, 0.3778], ["Ga", 0.6667, 0.3333, 0.3778], ["Ga", 0.8333, 0.6667, 0.3778], ["Ga", 0.8333, 0.1667, 0.3778], ["N", 0.1667, 0.6667, 0.3641], ["N", 0.3333, 1.0, 0.3641], ["N", 0.1667, 0.1667, 0.3641], ["N", 0.3333, 0.5, 0.3641], ["N", 0.5, 0.8333, 0.3641], ["N", 0.5, 0.3333, 0.3641], ["N", 0.6667, 0.6667, 0.3641], ["N", 0.8333, 1.0, 0.3641], ["N", 0.6667, 0.1667, 0.3641], ["N", 0.8333, 0.5, 0.3641], ["N", 0.0, 0.8333, 0.3641], ["N", 1.0, 0.3333, 0.3641], ["H", 0.3333, 1.0, 0.3423], ["H", 0.1667, 0.1667, 0.3423], ["H", 0.3333, 0.5, 0.3423], ["H", 0.5, 0.8333, 0.3423], ["H", 0.6667, 0.6667, 0.3423], ["H", 0.6667, 0.1667, 0.3423], ["H", 0.8333, 0.5, 0.3423], ["H", 0.0, 0.8333, 0.3423], ["H", 1.0, 0.3333, 0.3423], ["Ga", 0.0039, 0.5081, 0.9996], ["Ga", 0.162, 0.8341, 0.9999], ["Ga", 0.0058, 0.0038, 0.0023], ["Ga", 0.1659, 0.3356, 0.0026], ["Ga", 0.3347, 0.6746, 0.9961], ["Ga", 0.3416, 0.1742, 0.0021], ["Ga", 0.5019, 0.5011, 0.998], ["Ga", 0.6616, 0.8266, 0.9954], ["Ga", 0.5026, 0.9981, 0.9995], ["Ga", 0.6674, 0.335, 0.0018], ["Ga", 0.8282, 0.6678, 0.9994], ["Ga", 0.8287, 0.1673, 0.9997], ["N", 0.17, 0.6718, 0.0142], ["N", 0.3341, 0.0014, 0.0126], ["N", 0.169, 0.1706, 0.0154], ["N", 0.3332, 0.5047, 0.0115], ["N", 0.501, 0.8318, 0.0135], ["N", 0.5044, 0.3398, 0.0152], ["N", 0.6637, 0.668, 0.0143], ["N", 0.8331, 0.0003, 0.0103], ["N", 0.6672, 0.1664, 0.0151], ["N", 0.836, 0.5042, 0.0133], ["N", 0.9964, 0.8346, 0.0144], ["N", 0.9965, 0.3338, 0.013], ["Ga", 0.1683, 0.6675, 0.0551], ["Ga", 0.3338, 0.9996, 0.0549], ["Ga", 0.1672, 0.1671, 0.0565], ["Ga", 0.3351, 0.5027, 0.0544], ["Ga", 0.5002, 0.8323, 0.0545], ["Ga", 0.5011, 0.3354, 0.056], ["Ga", 0.6661, 0.6672, 0.0549], ["Ga", 0.8315, 0.9987, 0.0544], ["Ga", 0.6664, 0.1661, 0.056], ["Ga", 0.8341, 0.5012, 0.0551], ["Ga", 0.9993, 0.8325, 0.0557], ["Ga", 0.9988, 0.3335, 0.0553], ["N", 0.0, 0.5, 0.0692], ["N", 0.1667, 0.8333, 0.0692], ["N", 0.0, 0.0, 0.0692], ["N", 0.1667, 0.3333, 0.0692], ["N", 0.3333, 0.6667, 0.0692], ["N", 0.3333, 0.1667, 0.0692], ["N", 0.5, 0.5, 0.0692], ["N", 0.6667, 0.8333, 0.0692], ["N", 0.5, 0.0, 0.0692], ["N", 0.6667, 0.3333, 0.0692], ["N", 0.8333, 0.6667, 0.0692], ["N", 0.8333, 0.1667, 0.0692], ["Ga", 0.0, 0.5, 0.1111], ["Ga", 0.1667, 0.8333, 0.1111], ["Ga", 0.0, 0.0, 0.1111], ["Ga", 0.1667, 0.3333, 0.1111], ["Ga", 0.3333, 0.6667, 0.1111], ["Ga", 0.3333, 0.1667, 0.1111], ["Ga", 0.5, 0.5, 0.1111], ["Ga", 0.6667, 0.8333, 0.1111], ["Ga", 0.5, 0.0, 0.1111], ["Ga", 0.6667, 0.3333, 0.1111], ["Ga", 0.8333, 0.6667, 0.1111], ["Ga", 0.8333, 0.1667, 0.1111], ["N", 0.1667, 0.6667, 0.1247], ["N", 0.3333, 1.0, 0.1247], ["N", 0.1667, 0.1667, 0.1247], ["N", 0.3333, 0.5, 0.1247], ["N", 0.5, 0.8333, 0.1247], ["N", 0.5, 0.3333, 0.1247], ["N", 0.6667, 0.6667, 0.1247], ["N", 0.8333, 1.0, 0.1247], ["N", 0.6667, 0.1667, 0.1247], ["N", 0.8333, 0.5, 0.1247], ["N", 0.0, 0.8333, 0.1247], ["N", 1.0, 0.3333, 0.1247], ["Ga", 0.1667, 0.6667, 0.1666], ["Ga", 0.3333, 1.0, 0.1666], ["Ga", 0.1667, 0.1667, 0.1666], ["Ga", 0.3333, 0.5, 0.1666], ["Ga", 0.5, 0.8333, 0.1666], ["Ga", 0.5, 0.3333, 0.1666], ["Ga", 0.6667, 0.6667, 0.1666], ["Ga", 0.8333, 1.0, 0.1666], ["Ga", 0.6667, 0.1667, 0.1666], ["Ga", 0.8333, 0.5, 0.1666], ["Ga", 0.0, 0.8333, 0.1666], ["Ga", 1.0, 0.3333, 0.1666], ["N", 0.0, 0.5, 0.1803], ["N", 0.1667, 0.8333, 0.1803], ["N", 0.0, 0.0, 0.1803], ["N", 0.1667, 0.3333, 0.1803], ["N", 0.3333, 0.6667, 0.1803], ["N", 0.3333, 0.1667, 0.1803], ["N", 0.5, 0.5, 0.1803], ["N", 0.6667, 0.8333, 0.1803], ["N", 0.5, 0.0, 0.1803], ["N", 0.6667, 0.3333, 0.1803], ["N", 0.8333, 0.6667, 0.1803], ["N", 0.8333, 0.1667, 0.1803], ["Ga", 0.0, 0.5, 0.2221], ["Ga", 0.1667, 0.8333, 0.2221], ["Ga", 0.0, 0.0, 0.2221], ["Ga", 0.1667, 0.3333, 0.2221], ["Ga", 0.3333, 0.6667, 0.2221], ["Ga", 0.3333, 0.1667, 0.2221], ["Ga", 0.5, 0.5, 0.2221], ["Ga", 0.6667, 0.8333, 0.2221], ["Ga", 0.5, 0.0, 0.2221], ["Ga", 0.6667, 0.3333, 0.2221], ["Ga", 0.8333, 0.6667, 0.2221], ["Ga", 0.8333, 0.1667, 0.2221], ["N", 0.1667, 0.6667, 0.2358], ["N", 0.3333, 1.0, 0.2358], ["N", 0.1667, 0.1667, 0.2358], ["N", 0.3333, 0.5, 0.2358], ["N", 0.5, 0.8333, 0.2358], ["N", 0.5, 0.3333, 0.2358], ["N", 0.6667, 0.6667, 0.2358], ["N", 0.8333, 1.0, 0.2358], ["N", 0.6667, 0.1667, 0.2358], ["N", 0.8333, 0.5, 0.2358], ["N", 0.0, 0.8333, 0.2358], ["N", 1.0, 0.3333, 0.2358], ["H", 0.3333, 1.0, 0.2576], ["H", 0.1667, 0.1667, 0.2576], ["H", 0.3333, 0.5, 0.2576], ["H", 0.5, 0.8333, 0.2576], ["H", 0.6667, 0.6667, 0.2576], ["H", 0.6667, 0.1667, 0.2576], ["H", 0.8333, 0.5, 0.2576], ["H", 0.0, 0.8333, 0.2576], ["H", 1.0, 0.3333, 0.2576], ["N", 0.7845, 0.5741, 0.8327], ["O", 0.5409, 0.7024, 0.6983], ["Si", 0.9979, 0.1956, 0.6501], ["O", 0.7786, 0.889, 0.8822], ["Si", 0.1181, 0.7931, 0.891], ["Si", 0.7016, 0.2299, 0.8854], ["O", 0.05, 0.3368, 0.8326], ["O", 0.8965, 0.0038, 0.7264], ["O", 0.6202, 0.9303, 0.7279], ["O", 0.7506, 0.9424, 0.6758], ["Si", 0.5053, 0.2951, 0.7491], ["Si", 0.1996, 0.0874, 0.8923], ["N", 0.1545, 0.6524, 0.6891], ["Si", 0.2055, 0.1962, 0.9507], ["Sn", 0.5356, 0.4845, 0.6876], ["O", 0.0837, 0.3744, 0.9025], ["Si", 0.8561, 0.5225, 0.8069], ["Sn", 0.2842, 0.451, 0.8913], ["N", 0.6927, 0.7339, 0.7489], ["Si", 0.6558, 0.6485, 0.945], ["N", 0.8383, 0.5941, 0.7746], ["Sn", 0.7856, 0.083, 0.7091], ["Si", 0.9937, 0.5239, 0.7028], ["N", 0.9452, 0.7426, 0.8828], ["Sn", 0.3952, 0.8145, 0.8716], ["Sn", 0.2407, 0.6619, 0.7317], ["O", 0.6001, 0.2315, 0.758], ["N", 0.4009, 0.7507, 0.8134], ["N", 0.8173, 0.3406, 0.8035], ["Si", 0.6158, 0.5374, 0.8289], ["Si", 0.2305, 0.9546, 0.6562], ["O", 0.0905, 0.0329, 0.9624], ["O", 0.0203, 0.5614, 0.8132], ["O", 0.8187, 0.7031, 0.6389], ["O", 0.9266, 0.8862, 0.926], ["O", 0.7987, 0.6764, 0.9616], ["O", 0.2309, 0.3038, 0.8618], ["Sn", 0.7589, 0.5488, 0.8795], ["Si", 0.5098, 0.8441, 0.9434], ["O", 0.1443, 0.6854, 0.9114], ["O", 0.294, 0.611, 0.6424], ["O", 0.808, 0.3977, 0.8863], ["Si", 0.6748, 0.9547, 0.883], ["N", 0.1517, 0.3272, 0.6368], ["Si", 0.3169, 0.1001, 0.7076], ["O", 0.7709, 0.1286, 0.884], ["O", 0.234, 0.8192, 0.6384], ["O", 0.064, 0.3743, 0.7807], ["N", 0.0656, 0.4699, 0.7283], ["O", 0.2031, 0.9949, 0.7884], ["N", 0.5315, 0.8732, 0.9069], ["N", 0.5477, 0.4188, 0.8569], ["O", 0.4412, 0.4785, 0.6398], ["O", 0.1771, 0.1996, 0.8094], ["O", 0.479, 0.8736, 0.6757], ["Si", 0.515, 0.0347, 0.6698], ["Si", 0.6801, 0.587, 0.7662], ["Si", 0.9166, 0.8816, 0.891], ["N", 0.64, 0.9604, 0.7854], ["Sn", 0.0084, 0.3549, 0.94], ["O", 0.698, 0.3413, 0.6405], ["Si", 0.9929, 0.4015, 0.8088], ["O", 0.8243, 0.1985, 0.9559], ["Si", 0.5691, 0.7674, 0.7331], ["O", 0.5204, 0.0508, 0.6356], ["O", 0.8565, 0.2156, 0.745], ["O", 0.9178, 0.5954, 0.7201], ["O", 0.3203, 0.4677, 0.8161], ["N", 0.863, 0.2188, 0.6395], ["O", 0.0855, 0.8782, 0.6726], ["Si", 0.7787, 0.2832, 0.6601], ["O", 0.4112, 0.1927, 0.8212], ["O", 0.0483, 0.0229, 0.8763], ["Si", 0.4114, 0.6233, 0.8305], ["N", 0.4206, 0.7149, 0.7529], ["N", 0.6252, 0.789, 0.955], ["N", 0.3357, 0.7255, 0.9556], ["O", 0.8192, 0.7651, 0.6992], ["Si", 0.1759, 0.6581, 0.6537], ["O", 0.591, 0.4632, 0.7426], ["Si", 0.4642, 0.8409, 0.7832], ["N", 0.0488, 0.5256, 0.9603], ["Si", 0.168, 0.2676, 0.7028], ["O", 0.5208, 0.5128, 0.9593], ["N", 0.3295, 0.6101, 0.8631], ["O", 0.9722, 0.8317, 0.7461], ["Sn", 0.7009, 0.1626, 0.7811], ["N", 0.5522, 0.0031, 0.9606], ["O", 0.652, 0.2961, 0.9642], ["Si", 0.2445, 0.9153, 0.7645], ["O", 0.6215, 0.1842, 0.9158], ["N", 0.1792, 0.9459, 0.9117], ["O", 0.0122, 0.2139, 0.6859], ["O", 0.3923, 0.9336, 0.7743], ["O", 0.3423, 0.1488, 0.875], ["N", 0.3651, 0.0354, 0.6797], ["Si", 0.9703, 0.6843, 0.7499], ["N", 0.1147, 0.7999, 0.9607], ["Si", 0.5894, 0.8197, 0.671], ["Si", 0.0276, 0.3298, 0.7479], ["O", 0.3473, 0.2269, 0.9647], ["O", 0.2278, 0.8313, 0.8647], ["O", 0.5833, 0.9235, 0.8539], ["O", 0.5832, 0.5163, 0.7942], ["Sn", 0.9035, 0.8674, 0.6639], ["O", 0.8863, 0.4064, 0.6818], ["O", 0.4515, 0.2502, 0.716], ["O", 0.2403, 0.0562, 0.631], ["O", 0.2721, 0.9995, 0.7346], ["Si", 0.1678, 0.689, 0.9464], ["N", 0.1416, 0.7407, 0.757], ["O", 0.572, 0.6551, 0.8354], ["O", 0.034, 0.5595, 0.6368], ["O", 0.2106, 0.204, 0.9163], ["N", 0.6727, 0.1544, 0.6846], ["O", 0.5858, 0.1925, 0.8603], ["Si", 0.2898, 0.1587, 0.7977], ["O", 0.1369, 0.2915, 0.9616], ["O", 0.5905, 0.768, 0.639], ["N", 0.9772, 0.0394, 0.6392], ["O", 0.1285, 0.2725, 0.7361], ["O", 0.6673, 0.6126, 0.911], ["N", 0.2999, 0.4187, 0.6882], ["Si", 0.6529, 0.1682, 0.9486], ["Si", 0.8493, 0.8425, 0.73], ["Si", 0.2923, 0.4537, 0.653], ["O", 0.3714, 0.2494, 0.7694], ["Si", 0.4715, 0.242, 0.8537], ["O", 0.1988, 0.1393, 0.6986], ["Si", 0.0684, 0.8986, 0.9409], ["Si", 0.1921, 0.3254, 0.8298]]}, "structure_after_r2scan": {"lattice_angstrom": [[9.567, 5.524, 0.0], [-9.567, 5.524, 0.0], [0.0, 0.0, 46.77]], "sites_fractional": [["Ga", 0.999, 0.5009, 0.5993], ["Ga", 0.1728, 0.8337, 0.5974], ["Ga", 0.0004, 0.0039, 0.6009], ["Ga", 0.1613, 0.3299, 0.5971], ["Ga", 0.3323, 0.662, 0.5984], ["Ga", 0.3241, 0.1546, 0.5989], ["Ga", 0.4948, 0.4962, 0.6013], ["Ga", 0.6594, 0.825, 0.6018], ["Ga", 0.5024, 0.0025, 0.5985], ["Ga", 0.6685, 0.3312, 0.6021], ["Ga", 0.8321, 0.6684, 0.6017], ["Ga", 0.8301, 0.1682, 0.6002], ["N", 0.1689, 0.6655, 0.5851], ["N", 0.3364, 0.9971, 0.584], ["N", 0.1645, 0.1652, 0.5846], ["N", 0.3321, 0.4979, 0.5856], ["N", 0.497, 0.8308, 0.5869], ["N", 0.4966, 0.3279, 0.5891], ["N", 0.6612, 0.6611, 0.5868], ["N", 0.8253, 0.9954, 0.5871], ["N", 0.6677, 0.169, 0.5853], ["N", 0.8313, 0.5016, 0.5872], ["N", 0.0031, 0.8354, 0.5876], ["N", 0.9967, 0.3346, 0.5848], ["Ga", 0.1669, 0.6661, 0.5437], ["Ga", 0.3341, 0.9998, 0.5433], ["Ga", 0.166, 0.1659, 0.5438], ["Ga", 0.3336, 0.4998, 0.544], ["Ga", 0.5002, 0.8334, 0.5446], ["Ga", 0.5001, 0.3327, 0.5456], ["Ga", 0.666, 0.6661, 0.5451], ["Ga", 0.8317, 0.9993, 0.5452], ["Ga", 0.6677, 0.1678, 0.5443], ["Ga", 0.8327, 0.5003, 0.5452], ["Ga", 0.9998, 0.8338, 0.5451], ["Ga", 0.9989, 0.3334, 0.5439], ["N", 0.0, 0.5, 0.5307], ["N", 0.1667, 0.8333, 0.5307], ["N", 0.0, 0.0, 0.5307], ["N", 0.1667, 0.3333, 0.5307], ["N", 0.3333, 0.6667, 0.5307], ["N", 0.3333, 0.1667, 0.5307], ["N", 0.5, 0.5, 0.5307], ["N", 0.6667, 0.8333, 0.5307], ["N", 0.5, 0.0, 0.5307], ["N", 0.6667, 0.3333, 0.5307], ["N", 0.8333, 0.6667, 0.5307], ["N", 0.8333, 0.1667, 0.5307], ["Ga", 0.0, 0.5, 0.4888], ["Ga", 0.1667, 0.8333, 0.4888], ["Ga", 0.0, 0.0, 0.4888], ["Ga", 0.1667, 0.3333, 0.4888], ["Ga", 0.3333, 0.6667, 0.4888], ["Ga", 0.3333, 0.1667, 0.4888], ["Ga", 0.5, 0.5, 0.4888], ["Ga", 0.6667, 0.8333, 0.4888], ["Ga", 0.5, 0.0, 0.4888], ["Ga", 0.6667, 0.3333, 0.4888], ["Ga", 0.8333, 0.6667, 0.4888], ["Ga", 0.8333, 0.1667, 0.4888], ["N", 0.1667, 0.6667, 0.4752], ["N", 0.3333, 1.0, 0.4752], ["N", 0.1667, 0.1667, 0.4752], ["N", 0.3333, 0.5, 0.4752], ["N", 0.5, 0.8333, 0.4752], ["N", 0.5, 0.3333, 0.4752], ["N", 0.6667, 0.6667, 0.4752], ["N", 0.8333, 1.0, 0.4752], ["N", 0.6667, 0.1667, 0.4752], ["N", 0.8333, 0.5, 0.4752], ["N", 0.0, 0.8333, 0.4752], ["N", 1.0, 0.3333, 0.4752], ["Ga", 0.1667, 0.6667, 0.4333], ["Ga", 0.3333, 1.0, 0.4333], ["Ga", 0.1667, 0.1667, 0.4333], ["Ga", 0.3333, 0.5, 0.4333], ["Ga", 0.5, 0.8333, 0.4333], ["Ga", 0.5, 0.3333, 0.4333], ["Ga", 0.6667, 0.6667, 0.4333], ["Ga", 0.8333, 1.0, 0.4333], ["Ga", 0.6667, 0.1667, 0.4333], ["Ga", 0.8333, 0.5, 0.4333], ["Ga", 0.0, 0.8333, 0.4333], ["Ga", 1.0, 0.3333, 0.4333], ["N", 0.0, 0.5, 0.4196], ["N", 0.1667, 0.8333, 0.4196], ["N", 0.0, 0.0, 0.4196], ["N", 0.1667, 0.3333, 0.4196], ["N", 0.3333, 0.6667, 0.4196], ["N", 0.3333, 0.1667, 0.4196], ["N", 0.5, 0.5, 0.4196], ["N", 0.6667, 0.8333, 0.4196], ["N", 0.5, 0.0, 0.4196], ["N", 0.6667, 0.3333, 0.4196], ["N", 0.8333, 0.6667, 0.4196], ["N", 0.8333, 0.1667, 0.4196], ["Ga", 0.0, 0.5, 0.3778], ["Ga", 0.1667, 0.8333, 0.3778], ["Ga", 0.0, 0.0, 0.3778], ["Ga", 0.1667, 0.3333, 0.3778], ["Ga", 0.3333, 0.6667, 0.3778], ["Ga", 0.3333, 0.1667, 0.3778], ["Ga", 0.5, 0.5, 0.3778], ["Ga", 0.6667, 0.8333, 0.3778], ["Ga", 0.5, 0.0, 0.3778], ["Ga", 0.6667, 0.3333, 0.3778], ["Ga", 0.8333, 0.6667, 0.3778], ["Ga", 0.8333, 0.1667, 0.3778], ["N", 0.1667, 0.6667, 0.3641], ["N", 0.3333, 1.0, 0.3641], ["N", 0.1667, 0.1667, 0.3641], ["N", 0.3333, 0.5, 0.3641], ["N", 0.5, 0.8333, 0.3641], ["N", 0.5, 0.3333, 0.3641], ["N", 0.6667, 0.6667, 0.3641], ["N", 0.8333, 1.0, 0.3641], ["N", 0.6667, 0.1667, 0.3641], ["N", 0.8333, 0.5, 0.3641], ["N", 0.0, 0.8333, 0.3641], ["N", 1.0, 0.3333, 0.3641], ["H", 0.3333, 1.0, 0.3423], ["H", 0.1667, 0.1667, 0.3423], ["H", 0.3333, 0.5, 0.3423], ["H", 0.5, 0.8333, 0.3423], ["H", 0.6667, 0.6667, 0.3423], ["H", 0.6667, 0.1667, 0.3423], ["H", 0.8333, 0.5, 0.3423], ["H", 0.0, 0.8333, 0.3423], ["H", 1.0, 0.3333, 0.3423], ["Ga", 0.0054, 0.5075, 0.9998], ["Ga", 0.1631, 0.8331, 0.0003], ["Ga", 0.0069, 0.0032, 0.0026], ["Ga", 0.1676, 0.335, 0.0029], ["Ga", 0.3364, 0.6751, 0.9969], ["Ga", 0.3428, 0.1737, 0.0024], ["Ga", 0.5033, 0.5009, 0.9985], ["Ga", 0.6628, 0.8256, 0.9964], ["Ga", 0.5049, 0.9981, 1.0], ["Ga", 0.6684, 0.3344, 0.0018], ["Ga", 0.8296, 0.6672, 0.0], ["Ga", 0.8305, 0.1674, 0.0001], ["N", 0.1712, 0.6712, 0.0143], ["N", 0.3356, 0.001, 0.0126], ["N", 0.1702, 0.17, 0.0154], ["N", 0.3346, 0.5043, 0.0117], ["N", 0.5028, 0.8318, 0.0139], ["N", 0.5058, 0.3395, 0.0152], ["N", 0.6651, 0.6673, 0.0146], ["N", 0.8344, 0.0002, 0.0105], ["N", 0.669, 0.1665, 0.0153], ["N", 0.8373, 0.5033, 0.0132], ["N", 0.9978, 0.8344, 0.0145], ["N", 0.9984, 0.3335, 0.0131], ["Ga", 0.1682, 0.6674, 0.0554], ["Ga", 0.334, 0.9996, 0.0551], ["Ga", 0.1674, 0.1671, 0.0567], ["Ga", 0.3353, 0.5027, 0.0546], ["Ga", 0.5003, 0.8324, 0.0549], ["Ga", 0.5014, 0.3354, 0.0561], ["Ga", 0.6662, 0.667, 0.0553], ["Ga", 0.8317, 0.9989, 0.0546], ["Ga", 0.6665, 0.1662, 0.0561], ["Ga", 0.8341, 0.5009, 0.0552], ["Ga", 0.9993, 0.8324, 0.0559], ["Ga", 0.999, 0.3335, 0.0555], ["N", 0.0, 0.5, 0.0692], ["N", 0.1667, 0.8333, 0.0692], ["N", 0.0, 0.0, 0.0692], ["N", 0.1667, 0.3333, 0.0692], ["N", 0.3333, 0.6667, 0.0692], ["N", 0.3333, 0.1667, 0.0692], ["N", 0.5, 0.5, 0.0692], ["N", 0.6667, 0.8333, 0.0692], ["N", 0.5, 0.0, 0.0692], ["N", 0.6667, 0.3333, 0.0692], ["N", 0.8333, 0.6667, 0.0692], ["N", 0.8333, 0.1667, 0.0692], ["Ga", 0.0, 0.5, 0.1111], ["Ga", 0.1667, 0.8333, 0.1111], ["Ga", 0.0, 0.0, 0.1111], ["Ga", 0.1667, 0.3333, 0.1111], ["Ga", 0.3333, 0.6667, 0.1111], ["Ga", 0.3333, 0.1667, 0.1111], ["Ga", 0.5, 0.5, 0.1111], ["Ga", 0.6667, 0.8333, 0.1111], ["Ga", 0.5, 0.0, 0.1111], ["Ga", 0.6667, 0.3333, 0.1111], ["Ga", 0.8333, 0.6667, 0.1111], ["Ga", 0.8333, 0.1667, 0.1111], ["N", 0.1667, 0.6667, 0.1247], ["N", 0.3333, 1.0, 0.1247], ["N", 0.1667, 0.1667, 0.1247], ["N", 0.3333, 0.5, 0.1247], ["N", 0.5, 0.8333, 0.1247], ["N", 0.5, 0.3333, 0.1247], ["N", 0.6667, 0.6667, 0.1247], ["N", 0.8333, 1.0, 0.1247], ["N", 0.6667, 0.1667, 0.1247], ["N", 0.8333, 0.5, 0.1247], ["N", 0.0, 0.8333, 0.1247], ["N", 1.0, 0.3333, 0.1247], ["Ga", 0.1667, 0.6667, 0.1666], ["Ga", 0.3333, 1.0, 0.1666], ["Ga", 0.1667, 0.1667, 0.1666], ["Ga", 0.3333, 0.5, 0.1666], ["Ga", 0.5, 0.8333, 0.1666], ["Ga", 0.5, 0.3333, 0.1666], ["Ga", 0.6667, 0.6667, 0.1666], ["Ga", 0.8333, 1.0, 0.1666], ["Ga", 0.6667, 0.1667, 0.1666], ["Ga", 0.8333, 0.5, 0.1666], ["Ga", 0.0, 0.8333, 0.1666], ["Ga", 1.0, 0.3333, 0.1666], ["N", 0.0, 0.5, 0.1803], ["N", 0.1667, 0.8333, 0.1803], ["N", 0.0, 0.0, 0.1803], ["N", 0.1667, 0.3333, 0.1803], ["N", 0.3333, 0.6667, 0.1803], ["N", 0.3333, 0.1667, 0.1803], ["N", 0.5, 0.5, 0.1803], ["N", 0.6667, 0.8333, 0.1803], ["N", 0.5, 0.0, 0.1803], ["N", 0.6667, 0.3333, 0.1803], ["N", 0.8333, 0.6667, 0.1803], ["N", 0.8333, 0.1667, 0.1803], ["Ga", 0.0, 0.5, 0.2221], ["Ga", 0.1667, 0.8333, 0.2221], ["Ga", 0.0, 0.0, 0.2221], ["Ga", 0.1667, 0.3333, 0.2221], ["Ga", 0.3333, 0.6667, 0.2221], ["Ga", 0.3333, 0.1667, 0.2221], ["Ga", 0.5, 0.5, 0.2221], ["Ga", 0.6667, 0.8333, 0.2221], ["Ga", 0.5, 0.0, 0.2221], ["Ga", 0.6667, 0.3333, 0.2221], ["Ga", 0.8333, 0.6667, 0.2221], ["Ga", 0.8333, 0.1667, 0.2221], ["N", 0.1667, 0.6667, 0.2358], ["N", 0.3333, 1.0, 0.2358], ["N", 0.1667, 0.1667, 0.2358], ["N", 0.3333, 0.5, 0.2358], ["N", 0.5, 0.8333, 0.2358], ["N", 0.5, 0.3333, 0.2358], ["N", 0.6667, 0.6667, 0.2358], ["N", 0.8333, 1.0, 0.2358], ["N", 0.6667, 0.1667, 0.2358], ["N", 0.8333, 0.5, 0.2358], ["N", 0.0, 0.8333, 0.2358], ["N", 1.0, 0.3333, 0.2358], ["H", 0.3333, 1.0, 0.2576], ["H", 0.1667, 0.1667, 0.2576], ["H", 0.3333, 0.5, 0.2576], ["H", 0.5, 0.8333, 0.2576], ["H", 0.6667, 0.6667, 0.2576], ["H", 0.6667, 0.1667, 0.2576], ["H", 0.8333, 0.5, 0.2576], ["H", 0.0, 0.8333, 0.2576], ["H", 1.0, 0.3333, 0.2576], ["N", 0.7796, 0.5562, 0.8345], ["O", 0.5422, 0.6957, 0.6984], ["Si", 0.9967, 0.1897, 0.6506], ["O", 0.7803, 0.8863, 0.8824], ["Si", 0.1207, 0.7911, 0.8914], ["Si", 0.703, 0.2268, 0.886], ["O", 0.0529, 0.3326, 0.8332], ["O", 0.8962, 0.9967, 0.7276], ["O", 0.6228, 0.9238, 0.7296], ["O", 0.75, 0.9333, 0.6765], ["Si", 0.5069, 0.2871, 0.7493], ["Si", 0.201, 0.0837, 0.8925], ["N", 0.1502, 0.6449, 0.6893], ["Si", 0.2067, 0.1933, 0.9508], ["Sn", 0.5296, 0.4739, 0.686], ["O", 0.1036, 0.3819, 0.9036], ["Si", 0.8542, 0.5116, 0.8076], ["Sn", 0.292, 0.4419, 0.8884], ["N", 0.6911, 0.7255, 0.7497], ["Si", 0.6596, 0.6472, 0.9455], ["N", 0.8375, 0.5869, 0.7761], ["Sn", 0.7865, 0.0751, 0.7091], ["Si", 0.9903, 0.516, 0.7033], ["N", 0.9473, 0.7388, 0.8836], ["Sn", 0.3947, 0.8093, 0.8744], ["Sn", 0.2379, 0.6572, 0.731], ["O", 0.5993, 0.2209, 0.7584], ["N", 0.4119, 0.7466, 0.8122], ["N", 0.8167, 0.33, 0.8045], ["Si", 0.6154, 0.5311, 0.83], ["Si", 0.2294, 0.95, 0.6564], ["O", 0.0913, 0.0309, 0.9624], ["O", 0.0188, 0.5523, 0.8142], ["O", 0.8178, 0.6948, 0.6394], ["O", 0.9274, 0.8851, 0.9261], ["O", 0.8022, 0.6747, 0.9621], ["O", 0.228, 0.2886, 0.8609], ["Sn", 0.7622, 0.5448, 0.8808], ["Si", 0.5143, 0.8429, 0.9444], ["O", 0.1512, 0.6862, 0.9117], ["O", 0.2899, 0.6052, 0.643], ["O", 0.8112, 0.3945, 0.8889], ["Si", 0.6765, 0.9515, 0.8831], ["N", 0.149, 0.3211, 0.6373], ["Si", 0.3151, 0.0925, 0.7081], ["O", 0.7721, 0.1252, 0.8843], ["O", 0.2293, 0.8132, 0.6389], ["O", 0.0647, 0.368, 0.7812], ["N", 0.0644, 0.4635, 0.7288], ["O", 0.2065, 0.9873, 0.7896], ["N", 0.5361, 0.8694, 0.9078], ["N", 0.5418, 0.4166, 0.8592], ["O", 0.438, 0.4747, 0.6403], ["O", 0.1776, 0.1944, 0.8085], ["O", 0.4791, 0.8665, 0.6775], ["Si", 0.5127, 0.026, 0.6703], ["Si", 0.6793, 0.5794, 0.7671], ["Si", 0.918, 0.878, 0.8911], ["N", 0.64, 0.9498, 0.7844], ["Sn", 0.0142, 0.355, 0.9399], ["O", 0.6943, 0.3328, 0.6411], ["Si", 0.9926, 0.3936, 0.8091], ["O", 0.8288, 0.1998, 0.9555], ["Si", 0.5689, 0.7577, 0.7329], ["O", 0.5187, 0.0384, 0.6362], ["O", 0.8569, 0.2086, 0.7457], ["O", 0.9151, 0.5864, 0.7213], ["O", 0.3237, 0.4648, 0.8174], ["N", 0.861, 0.2116, 0.6401], ["O", 0.0855, 0.8767, 0.6734], ["Si", 0.7754, 0.2761, 0.6607], ["O", 0.4095, 0.1887, 0.8225], ["O", 0.0504, 0.0192, 0.8765], ["Si", 0.4186, 0.622, 0.831], ["N", 0.4179, 0.7066, 0.752], ["N", 0.6284, 0.7868, 0.956], ["N", 0.3398, 0.7266, 0.9564], ["O", 0.8209, 0.7588, 0.7001], ["Si", 0.171, 0.6518, 0.6538], ["O", 0.5928, 0.4548, 0.7439], ["Si", 0.4625, 0.8311, 0.7812], ["N", 0.0543, 0.5248, 0.9604], ["Si", 0.1669, 0.2621, 0.7032], ["O", 0.5233, 0.5121, 0.9597], ["N", 0.3373, 0.6094, 0.8638], ["O", 0.9702, 0.8234, 0.7477], ["Sn", 0.7058, 0.1566, 0.7803], ["N", 0.5585, 0.0023, 0.9613], ["O", 0.6552, 0.2946, 0.9641], ["Si", 0.2433, 0.9076, 0.7648], ["O", 0.6195, 0.1768, 0.916], ["N", 0.1795, 0.9426, 0.9122], ["O", 0.0099, 0.2059, 0.6865], ["O", 0.393, 0.9264, 0.7738], ["O", 0.3475, 0.1439, 0.8767], ["N", 0.3634, 0.0274, 0.6803], ["Si", 0.9688, 0.6761, 0.751], ["N", 0.1169, 0.7983, 0.9609], ["Si", 0.5884, 0.8128, 0.671], ["Si", 0.0284, 0.3244, 0.7482], ["O", 0.3482, 0.2239, 0.9648], ["O", 0.2319, 0.8294, 0.8653], ["O", 0.5791, 0.9185, 0.8548], ["O", 0.5833, 0.5109, 0.7956], ["Sn", 0.9013, 0.8576, 0.6644], ["O", 0.8834, 0.3966, 0.6827], ["O", 0.4511, 0.241, 0.7167], ["O", 0.2413, 0.0556, 0.6319], ["O", 0.2676, 0.9913, 0.7351], ["Si", 0.1723, 0.689, 0.9468], ["N", 0.1406, 0.7327, 0.7581], ["O", 0.5775, 0.6527, 0.8371], ["O", 0.0298, 0.5509, 0.6371], ["O", 0.2138, 0.2027, 0.9162], ["N", 0.6717, 0.1451, 0.685], ["O", 0.592, 0.1973, 0.8605], ["Si", 0.2912, 0.1519, 0.7979], ["O", 0.1392, 0.2896, 0.9617], ["O", 0.5895, 0.7643, 0.6389], ["N", 0.9752, 0.0328, 0.6399], ["O", 0.1286, 0.2665, 0.7366], ["O", 0.6725, 0.6104, 0.9117], ["N", 0.297, 0.4139, 0.6885], ["Si", 0.6566, 0.1668, 0.9487], ["Si", 0.8495, 0.8352, 0.7309], ["Si", 0.2887, 0.451, 0.6534], ["O", 0.3749, 0.2428, 0.7702], ["Si", 0.4713, 0.2389, 0.8546], ["O", 0.1994, 0.1353, 0.6992], ["Si", 0.0677, 0.8952, 0.9412], ["Si", 0.1923, 0.3185, 0.829]]}, "definitions": "The barrier for holes is the channel's valence edge less the insulator's, and that for electrons is the insulator's conduction edge less the channel's. By our own rule, the glass's valence edge passes over one filled level for every 20 anions, which in oxides usually puts it 0.2 to 0.7 eV under the highest, and with nitrogen can put it further. Its conduction edge passes over up to as many empty levels that are spread over fewer than ten atoms.", "notes_on_the_results": {"why_null": "Most of this design's stacks have no gap, so charge can cross their interfaces and pin the line-up. The mean barriers are left null, as are those of each stack with no gap."}, "run_times": ["r²SCAN and HSE06 on the channel's crystal (4 atoms): 11 s on 16 vCPUs (Intel Xeon).", "melt, quench and vibrations of the glass with PET-MAD, 6 runs (123 atoms): 2,297 to 3,417 s each on 4 vCPUs (AMD EPYC).", "r²SCAN relaxation of the glass in the DFT code, 4 runs (123 atoms): 362 to 623 s each on 16 vCPUs (Intel Xeon).", "levels of the glass in the DFT code, once with HSE06 and twice with dielectric-dependent PBE0, 4 runs (123 atoms): 435 to 542 s each on 16 vCPUs (Intel Xeon).", "r²SCAN relaxation of the glass in the DFT code, with no result, 2 runs: 536 to 1,487 s each on 16 vCPUs (Intel Xeon).", "melt and quench of the insulator on the channel with PET-MAD, 10 runs (299 atoms): 1,091 to 2,646 s each on 16 vCPUs (AMD EPYC, Intel Xeon).", "r²SCAN relaxation of the stack in the DFT code, 10 runs (389 atoms): 500 to 1,036 s each on 16 vCPUs (Intel Xeon)."]}